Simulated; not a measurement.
{"formula": "Y5Ge2.25Ga0.75", "space_group": "P6_3/mcm", "property": "random alloy", "of": {"alloy": "Y5(Ge1-xGax)3", "x": 0.25}, "method": {"name": "r²SCAN on a special quasirandom cell of 64 atoms, at 0 K and without the entropy of mixing", "program": "The DFT code, and icet 4.0 for the arrangement", "known_error": "We have no test on such alloys, and in our tests on eight alloys of two metals, the mixing energy missed the measured or fitted one by 17 meV per atom on average, and by 48 in Cu–Au."}, "values": {"mixing_energy_meV_per_atom": -8.6, "interaction_parameter_eV_per_shared_site": -0.122, "formation_energy_eV_per_atom": -0.85, "net_spin_moment_μB_per_atom": 0.0, "density_g_per_cm3": 5.37, "volume_Å3_per_atom": 25.51, "volume_above_vegards_law_percent": 0.0}, "structure": {"cell": {"a": 8.503, "c": 6.518}, "sites": [["Y", "4d", "1/3", "2/3", 0], ["Y", "6g", 0.2421, 0, 0.25], [{"Ge": 0.75, "Ga": 0.25}, "6g", 0.6042, 0, 0.25]], "relaxed_in": "r²SCAN", "starting_structure": "one between the relaxed Y5Ge3 and Y5Ga3, both begun in the structure of Y5Ge3, which is a calculated one from the Materials Project"}, "ground_state": {"method": "r²SCAN", "program": "dft", "energy_above_hull_meV_per_atom": 1}, "notes_on_the_results": {"notes": ["By a learned potential, Y5Ga3 would distort in this structure and gain 19 meV per atom. Its energy and volume leave that out, while the alloy's cell was free to distort, so the mixing energy may be too low, and the departure from Vegard's law may be the distortion's.", "Among measured and predicted phases the hull is of Y5GaGe2 (C2/m) and Y5Ge3 (P6_3/mcm), and lies 10 meV per atom below the end members in this structure, from which the mixing energy is taken.", "The mixing energy takes the end members on the cell's own k-points, and would be −8.6 meV per atom with them on their usual meshes. In our tests on small cells of metals, the k-points left errors of up to 4 meV per atom in the mixing energy.", "The cell's spins were started in the ferromagnetic order that was found for Y5Ga3. No other start was tried, so a lower state may exist, and a real alloy's spins may be disordered. The mixing energy is taken from each end member's own lowest state, which for Y5Ge3 has no moments.", "The cell ended with next to no moment.", "The structure is the supercell's average, in Y5Ge3's symmetry, and the atoms lie up to 0.04 Å from its sites. A learned potential took the relaxation's first steps, and DFT finished it.", "The formation energy is relative to hcp Y (ferromagnetic in r²SCAN, unlike the real metal; the moments lower that metal by about 40 meV per Y atom), diamond Ge and α-Ga."]}, "run_times": {"this_property": ["r²SCAN single point, 11 runs: from 9 s (16 atoms, 150 k-points, light settings) to 6.8 min (32 atoms, 75 k-points, spin-polarised, light settings) on 4 vCPUs, summing to 13 min.", "r²SCAN relaxation (16 atoms, 150 k-points, 4 steps): 14 s on 4 vCPUs (AMD EPYC 9R45).", "r²SCAN single point with band energies (16 atoms, 150 k-points, bands at 68 k-points): 26 s on 4 vCPUs (Intel Xeon 6975P-C).", "The learned potential PET-MAD, first guess at the structure, which DFT may not use (16 atoms): 7 s on 4 vCPUs (AMD EPYC).", "r²SCAN single point, 5 runs (16 atoms): from 19 s (96 k-points, light settings) to 68 s (96 k-points, spin-polarised, light settings) on 4 vCPUs (Intel Xeon), summing to 4.0 min.", "r²SCAN single point, 9 runs: from 23 s (16 atoms, 96 k-points, spin-polarised, light settings) to 5.8 min (16 atoms, 288 k-points, spin-polarised) on 16 vCPUs, summing to 15 min.", "r²SCAN relaxation, 4 runs: from 22 s (16 atoms, 288 k-points, 5 steps) to 48 min (64 atoms, 32 k-points, spin-polarised, 6 steps) on 16 vCPUs (Intel Xeon), summing to 83 min.", "r²SCAN single point with band energies (16 atoms, 288 k-points, bands at 68 k-points, spin-polarised): 74 s on 16 vCPUs (Intel Xeon).", "The learned potential PET-OMat, relaxations of the shaken end members, with the choice of their supercell (64 atoms): 41 s on 4 vCPUs (AMD EPYC).", "icet and the learned potential PET-OMat, search for a special quasirandom structure, and its relaxation to start DFT from (64 atoms): 25 s on 4 vCPUs (AMD EPYC).", "Together these used 28 vCPU-hours.", "Its runs, timed or not, include those on its pure end members."]}}